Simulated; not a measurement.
{"formula": "Gd7YO12", "space_group": "I2_12_12_1", "property": "vacancy", "of": {"defect": "Gd vacancy", "site": ["Gd", "4b", 0.25, 0.7814, 0], "charge": 0}, "method": {"name": "r²SCAN supercell, relaxed in a fixed cell", "program": "dft", "known_error": "In 25 pure metals the vacancy's energy was 0.3 eV from the measured one on average and up to 1.1 eV off, and five vacancies other than O's in compounds with a gap were 0.2 to 1.1 eV too low; no alloy or metallic compound was checked, and of magnetic compounds only two oxides, whose O vacancies were 0.3 and 0.9 eV too high."}, "notes": ["It is in a ferrimagnetic supercell of 80 atoms that repeats every 10.8 Å.", "In the compound the chemical potential of Gd is at most its element's, and wherever it is lower, the vacancy costs less by as much.", "Only the neutral defect was calculated, though in a crystal with a gap a charged one may cost less.", "An element's sites are numbered in the order in which the structure lists them.", "The remaining notes are on the crystal's structure and ground state.", "The gap in r²SCAN is typically 20 to 30% too narrow, by our tests.", "r²SCAN can choose the wrong magnetic order, or give one to a crystal that really has none."], "caution": "Some of these results are doubtful; see the notes after them.", "values": {"formation_energy_with_its_atom_put_in_its_element_eV": 13.2, "the_same_with_no_atom_moved_eV": 15.07, "element_as": "ferromagnetic hcp Gd (space group P6_3/mmc)", "change_of_net_moment_muB": 6.0}, "structure": {"cell": {"a": 10.778, "b": 10.773, "c": 10.782}, "sites": [["Gd", "4a", 0.2183, 0, 0.25], ["Gd", "4a", 0.7194, 0, 0.25], ["Gd", "4b", 0.25, 0.7814, 0], ["Gd", "4c", 0, 0.25, 0.2177], ["Gd", "4c", 0, 0.25, 0.7192], ["Gd", "8d", 0.0003, 0.0013, 0.9992], ["Y", "4b", 0.25, 0.2821, 0], ["O", "8d", 0.0988, 0.1401, 0.3707], ["O", "8d", 0.1013, 0.3574, 0.8716], ["O", "8d", 0.1293, 0.0992, 0.6412], ["O", "8d", 0.1298, 0.4003, 0.1392], ["O", "8d", 0.1407, 0.3711, 0.5994], ["O", "8d", 0.1423, 0.131, 0.098]], "relaxed_in": "r²SCAN", "starting_structure": "a guess, made by putting other elements into another crystal's structure, and relaxing or resizing it with learned potentials"}, "ground_state": {"method": "r²SCAN", "program": "dft", "energy_above_hull_meV_per_atom": 1, "magnetic_order": "ferrimagnetic", "kind_of_order_is_decided_in_this_method": false}, "notes_on_the_results": {"notes": ["Of the sites that DFT relaxed, the cheapest is Gd3.", "Relaxing moves the nearest atoms: 6 O by between 0.26 Å inwards and 0.37 Å outwards. That counts only the distance from the site, and the whole move is up to 0.97 Å. The distances that shorten by 0.4 Å or more, to under 3.6 Å, are 1 O–O from 3.19 to 1.33 Å, 4 Gd–O from 4.28 to 3.51 Å, 2 O–Y from 4.06 to 3.50 Å and 4 O–O from 3.54 to 3.10 Å.", "The crystal's gap in r²SCAN is 3.96 eV, and the vacancy leaves 1.0 empty states in it, about 1.1 eV above the valence band. Its filled levels lie up to about 0.2 eV above the valence band.", "Many real oxides, nitrides and halides trap a hole on one or two anions beside a cation's vacancy, and a functional without exact exchange tends to spread it. So such a vacancy's empty levels may lie much deeper in the gap, and nothing here shows that it is a shallow acceptor.", "A learned potential (PET-OMat) gave DFT its first guesses, and found no other low minimum by pushing the atoms around this vacancy. 22 further starting structures for DFT, on three of the sites, had a new bond between two of the vacancy's anions, or one anion moved into the empty site. One of the first kind gave the lowest form. Such a starting structure might lower another site too. Also relaxed: Gd4 from a starting structure with bonded anions, 0.12 eV higher (its largest move is O's 0.97 Å and its shortest new contact is O–O at 1.33 Å); Gd6 from a starting structure with bonded anions, 0.59 eV higher (its largest move is O's 1.51 Å and its shortest new contact is O–O at 1.34 Å); Gd6 from a starting structure with bonded anions, 0.65 eV higher (its largest move is O's 1.56 Å and its shortest new contact is O–O at 1.34 Å); Gd6 from a starting structure with bonded anions, 0.72 eV higher; Gd3 from a starting structure with bonded anions, 0.76 eV higher; Gd4 from a starting structure with bonded anions, 0.82 eV higher; Gd3 from its first guess, 0.90 eV higher; Gd4 from a starting structure with bonded anions, 0.93 eV higher; Gd6 from its first guess, 0.95 eV higher; Gd3 from a starting structure with bonded anions, 0.96 eV higher; Gd4 from its first guess, 0.97 eV higher; Gd2, 0.98 eV higher; and 11 more.", "The remaining notes are on the crystal's structure and ground state.", "The magnetic order is undecided, since the lowest states are too close to rank with confidence."]}, "run_times": {"this_property": ["The learned potential PET-OMat, relaxations of a supercell with a vacancy (79 atoms, 6 defect positions): 2.2 min on 16 vCPUs (AMD EPYC).", "r²SCAN relaxation in a fixed cell, 35 runs (4 k-points, spin-polarised): from 35 s (80 atoms, 5 steps) to 8.5 min (79 atoms, 20 steps) on 16 vCPUs (AMD EPYC), summing to 92 min.", "r²SCAN single point, 27 runs (spin-polarised): from 35 s (79 atoms, 4 k-points) to 2.5 min (79 atoms, 3×3×3 k-mesh) on 16 vCPUs (AMD EPYC), summing to 26 min.", "r²SCAN single point (40 atoms, 2×2×2 k-mesh, spin-polarised): 34 s on 4 vCPUs (AMD EPYC).", "Together these used 32 vCPU-hours.", "Its runs, timed or not, include those on the perfect crystal, but not any shared ones behind its element's energy."]}}